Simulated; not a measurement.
{"formula": "Ba2CaReO6", "space_group": "P-1", "property": "band gap and magnetic moments under pressure", "method": {"name": "r²SCAN, from cells of slightly less and more volume with the shape and atoms relaxed, at 0 K", "program": "dft", "known_error": "In our tests of r²SCAN on nine mostly stiff crystals without moments, the gap's dE/d ln V was on average 1.0 eV from the measured one and its dE/dP 7 meV per GPa, though a soft crystal's error per GPa can be many times that, and those tests say nothing of a magnet's slopes."}, "notes": ["The remaining notes are on the crystal's structure and ground state.", "The crystal's structure is within 0.1 Å of space group R-3.", "The ground state's two gaps alone don't show whether spin–orbit coupling has inverted the bands.", "The magnetic orders were compared without spin–orbit coupling, which is strong on Re, and can change which is lowest.", "r²SCAN can choose the wrong magnetic order, or give one to a crystal that really has none."], "caution": "Some of these results are doubtful; see the notes after them.", "structure": {"cell": {"a": 5.902, "b": 5.903, "c": 5.905, "alpha": 60.42, "beta": 60.38, "gamma": 60.36}, "sites": [["Ba", "2i", 0.2501, 0.2501, 0.2503], ["Ca", "1a", 0, 0, 0], ["Re", "1h", 0.5, 0.5, 0.5], ["O", "2i", 0.2517, 0.2912, 0.7331], ["O", "2i", 0.2704, 0.7508, 0.7061], ["O", "2i", 0.2903, 0.7276, 0.2528]], "relaxed_in": "r²SCAN", "starting_structure": "a measured one from the Crystallography Open Database"}, "values": {"gap_slope_with_pressure_meV_per_GPa": -5.3, "gap_slope_with_log_volume_eV": 0.66, "least_direct_gap_slope_with_log_volume_eV": 0.24, "log_moment_slope_with_log_volume": 0.63, "hydrostatic_bulk_modulus_GPa": 124}, "ground_state": {"method": "r²SCAN", "program": "dft", "energy_above_hull_meV_per_atom": 0, "band_gap_eV": 0.09, "band_gap_with_spin_orbit_eV": 0.05, "magnetic_order": "antiferromagnetic", "kind_of_order_is_decided_in_this_method": false}, "notes_on_the_results": {"notes": ["With 1% less and more volume (steps of 0.01 in ln V), and the shape and atoms relaxed, in the same magnetic order, the pressure changes by +1.27 and −1.22 GPa, which is a bulk modulus of 124 GPa. Each 1% of volume changes a by 0.34%, b by 0.34% and c by 0.34%, and the angles too.", "The r²SCAN gap changes by −6 meV when squeezed and by +7 meV when stretched, so dE/d ln V is 0.66 eV and dE/dP is −5.3 meV per GPa.", "The least direct gap changes by −2 meV when squeezed and by +3 meV when stretched, so its dE/d ln V is 0.24 eV and its dE/dP is −1.9 meV per GPa.", "The integral of the spin density's size, which is 0.09 μB per atom, changes by −0.63% when squeezed and by +0.64% when stretched, so d ln m/d ln V is 0.63.", "Its elastic constants didn't settle whether the structure is mechanically stable, and these results are for it with its symmetry kept.", "A slope of under 1 eV in the volume is within the method's error, so even its sign is unsure.", "Spin–orbit coupling may invert the bands, and these values, which leave it out, could then be far off.", "The remaining notes are on the crystal's structure and ground state.", "The crystal's relaxation began in space group I4/m with 10 atoms in the primitive cell, and didn't keep that symmetry.", "Without a U, the gap in r²SCAN of a compound with moments on an open d shell can be several times too narrow."]}, "run_times": {"this_property": ["r²SCAN relaxation in a fixed cell, 11 runs (20 atoms, 160 k-points, spin-polarised): from 35 s (2 steps) to 2.2 min (5 steps) on 16 vCPUs, summing to 12 min.", "r²SCAN single point with band energies, 3 runs (20 atoms, 160 k-points, bands at 278 k-points, spin-polarised): 67 to 79 s each on 16 vCPUs (AMD EPYC), summing to 3.6 min.", "Together these used 4.2 vCPU-hours."]}}